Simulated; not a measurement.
{"formula": "CdS", "space_group": "F-43m", "property": "relaxed structure and ground state", "method": {"name": "LDA", "program": "dft", "in_general": "The crystal is relaxed with density functional theory in a plane-wave PAW code, using LDA, the local density approximation, with spin. DFT starts from a learned potential's guess (PET-MAD or PET-OMat) where that lies near the starting structure, and from the starting structure too where the guess goes far. A few collinear magnetic orders are tried wherever a moment survives, and the relaxation keeps the starting symmetry unless such an order lowers it. All this is at 0 K, for perfectly ordered crystals, without zero-point energy, spin–orbit coupling, a Hubbard U or long-range dispersion forces.", "caveats": ["Its PAW files were made for PBE, and in tests two programs' LDA formation energies typically differed by 0.01 eV per atom, and by 0.02 in oxides."]}, "values": {"volume_Å3_per_atom": 23.86, "density_g_per_cm3": 5.03, "formation_energy_eV_per_atom": -0.633, "band_gap_eV": 0.95, "least_direct_gap_eV": 0.95, "magnetic_order": "none"}, "structure": {"cell": {"a": 5.758}, "sites": [["Cd", "4a", 0, 0, 0], ["S", "4c", 0.25, 0.25, 0.25]], "relaxed_in": "LDA", "starting_structure": "a measured one from the Crystallography Open Database", "before_relaxation": {"space_group": "F-43m", "cell": {"a": 5.81}, "sites": [["Cd", "4a", 0, 0, 0], ["S", "4c", 0.25, 0.25, 0.25]]}}, "measured": ["Measured at an unlisted temperature: a = 5.810 Å (Angewandte Chemie (German Edition) 46, 538, 1933; COD 1011251). Cells that old were often given in kX units, and so may be 0.2% too short. The relaxed volume is 2.7% smaller."], "notes_on_the_results": {"notes": ["Relaxed CdS: space group F-43m, 2 atoms in the primitive cell, 23.86 Å³ per atom, 5.03 g/cm³", "Neighbours: Cd has 4 S at 2.49 Å [CdS₄ tetrahedron]. S has 4 Cd at 2.49 Å.", "Formation energy: −0.633 eV per atom, from hcp Cd (space group P6_3/mmc) and orthorhombic S₈ (space group Fddd).", "Magnetism: no moments survive from a start with parallel spins.", "Band gap (LDA): 0.95 eV, direct, at Γ."]}, "run_times": {"this_calculation": ["LDA single point, 3 runs (2 atoms): from 2 s (9×9×9 k-mesh) to 3 s (12×12×12 k-mesh) on 4 vCPUs (Intel Xeon), summing to 8 s.", "LDA relaxation (2 atoms, 7×7×7 k-mesh, 3 steps): 4 s on 4 vCPUs (Intel Xeon).", "LDA single point with band energies, 2 runs (2 atoms, 8×8×8 k-mesh): 2 s (bands at 2 k-points) and 4 s (bands at 96 k-points) on 4 vCPUs (Intel Xeon).", "Together these used 72 vCPU-seconds."]}}